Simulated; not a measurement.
{"formula": "PbTiO3", "space_group": "P4mm", "property": "core-level shift in X-ray photoemission", "of": {"line": "O 1s", "reference": "IrO₂, in space group 136"}, "method": {"name": "r²SCAN without spin–orbit coupling, with a core electron taken out of one atom in a supercell of 40 atoms, and the valence electrons relaxed (ΔSCF). Our own script subtracts the reference crystal's result", "program": "VASP 6.6.1, with our DFT code and pydefect 0.10.1 for a charged supercell's images", "known_error": "In our tests on 16 lines of oxides with a gap, 11 shifts were 0.4 to 1.5 eV above the measured ones, by 1.1 on average, and the others, which were Ti's and those of the narrow-gap Bi₂O₂Se, were up to 0.8 below them."}, "notes": ["The hole leaves the supercell charged. The screening part includes a correction of +0.43 eV for its periodic images, with the electrons' permittivity of 5.7 to 6.0 that our DFT code gives in r²SCAN.", "Counted from the valence band's top, as the known error's measurements of such crystals are too, a shift tells as much of that top as of the atom's charge. Counted from the Fermi level, as most spectra are, the line would lie higher by up to that top's real distance from the conduction band. The top is r²SCAN's, whose error differs between kinds of state, so a small shift between two crystals with unlike tops may be the functional's.", "The sites of O are numbered as the structure lists them, and a value without a site is the mean over its atoms.", "A positive shift is a higher binding energy than the reference's. The initial-state part is from the level's depth in the ground state, and the screening part is positive where the hole is screened less well than in the reference. Satellites, vibrations and surfaces are left out.", "The level's depth is from the crystal's own cell, and the screening part from two runs of the supercell with the same settings, with the hole and without. There the hole's atom is a species of its own, and the others may have softer PAW files.", "The reference was calculated at its measured structure.", "The remaining notes are on the crystal's structure and ground state.", "The gap in r²SCAN is typically 20 to 30% too narrow, by our tests."], "caution": "The crystal's structure or ground state is in some doubt; see the notes after the results.", "structure": {"cell": {"a": 3.842, "c": 4.486}, "sites": [["Pb", "1a", 0, 0, 0], ["Ti", "1b", 0.5, 0.5, 0.4515], ["O", "1b", 0.5, 0.5, 0.8397], ["O", "2c", 0.5, 0, 0.3486]], "relaxed_in": "r²SCAN", "starting_structure": "a measured one from the Crystallography Open Database"}, "values": {"binding_energy_from_the_valence_band_top_eV": 528.43, "binding_energy_shift_eV": -1.57, "initial_state_part_eV": -2.51, "screening_part_eV": 0.95, "binding_energy_from_the_valence_band_top_by_site_eV": {"O1": 528.5, "O2": 528.4}, "binding_energy_shift_by_site_eV": {"O1": -1.5, "O2": -1.6}, "initial_state_part_by_site_eV": {"O1": -2.41, "O2": -2.56}, "screening_part_by_site_eV": {"O1": 0.91, "O2": 0.96}, "counted_from": "the valence band's top", "reference_counted_from": "the Fermi level"}, "ground_state": {"method": "r²SCAN", "program": "our DFT code", "energy_above_hull_meV_per_atom": 0, "magnetic_order": "none"}, "notes_on_the_results": {"notes": ["The remaining notes are on the crystal's structure and ground state.", "Its cell's c ends 8% longer than in the measured structure from which it began, which is beyond the usual error."]}, "run_times": {"this_property": ["Our DFT code, r²SCAN DFPT permittivity and Born charges with their ground state (5 atoms, 256 k-points, 256-point k-mesh for the density and further k-points of its own for the field's response): 9 s on 4 vCPUs (AMD EPYC).", "pydefect, image-charge correction: 2 s on 4 vCPUs (AMD EPYC).", "Its runs, timed or not, include those on its reference."]}}